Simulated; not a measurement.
{"material": "HfAl₃ on O-terminated diamond(001)", "family": "contacts to diamond", "design": {"semiconductor": "diamond", "face": "(001)", "contact": "HfAl3", "termination": "O"}, "name": "HfAl₃ on O-terminated diamond(001)", "semiconductor": "diamond", "semiconductor_face": "(001)", "contact": "HfAl3", "contact_structure": "D0₂₃", "contact_space_group": "I4/mmm", "spin": "none, so any magnetic order is left out", "terminating_element": "O", "segregated_element": null, "method": "Periodic cells of alternating semiconductor and contact, each with two interfaces and its own orientation of the contact, which takes the strain. The learned potential PET-MAD chose each cell's endings and arrangement. Our DFT code then relaxed all but the semiconductor's middle in r²SCAN (PAW, 480 eV). A barrier joins r²SCAN's Fermi level to the bulk's HSE06 band edges through the electrostatic potential in that middle, with spin–orbit coupling in the valence edge. It and the interface energy are means of the cell's two interfaces. The interface energy is against the bulk semiconductor and the strained contact, whose strain energy is the learned potential's, at the chemical potentials given, which are in the middle of any range that is left free, and against the pure element for any added atoms. That with no reservoir has each cell at the potentials that favour it least, of those that the two crystals allow. A relaxation has settled once its forces are under 0.12 eV/Å and the next step promises under 0.03 eV, or once they are under 0.35 eV/Å and two steps have gained under 0.03 eV.", "check_against_measurements": {"summary": "This method failed its comparison with measurements on such contacts. Against published hole barriers of 38 contacts on bare or terminated diamond, it was 0.62 eV off (root mean square), and 0.31 eV too high on average. The difference between two contacts or terminations was 0.66 eV off, which ties with the 0.67 eV of predicting none. Compounds and interface energies are unchecked. That comparison came before terminated faces were made to keep their order, and a rerun of most of those cases was no better. The calculated gap is 5.30 eV, against a measured 5.47 (as quoted by Baumann and Nemanich, Journal of Applied Physics 83, 2072, 1998). So these values are this method's, and aren't known to be a real contact's.", "properties": {}}, "notes": ["with one cell, the barrier is that of the arrangement found, and another search could give a different one", "the interface energy includes the added atoms' binding, against their own gas or crystal, so it can be negative", "every interface is clean and at 0 K; the search lets the outer 3 to 4 Å of each crystal mix, which for a reactive metal can take up most or all of the contact, as that may be only 11 Å thick", "the search is short and can miss the lowest arrangement, and the barriers have no image lowering or band bending", "the k-mesh is shifted to leave out the zone's centre, so states at a band's very edge aren't sampled; a negative barrier means that the Fermi level lies in the band, and its size is rough", "VASP supplied the band edges' small steps from the k-mesh to the true extrema, and the spin–orbit shift", "each face has one terminating atom for each of its outer atoms, and the search favoured arrangements that keep that layer on it under the contact"], "electron_barrier_eV": 3.09, "hole_barrier_eV": 2.21, "hse06_band_gap_eV": 5.3, "interface_energy_J_per_m2": -3.55, "interface_energy_with_no_reservoir_J_per_m2": -3.18, "values_are": "means over the cells", "cells_without_a_result": 0, "barrier_standard_error_eV": 0.52, "barrier_standard_error_is": "from the 0.52 eV by which such a contact's cells usually scatter", "chemical_potentials_against_the_elements_eV": {"C": 0.0, "Hf": -0.88, "Al": -0.29}, "cells": [{"contact_face": "(001)", "contact_strains_percent": [0.2, 0.1], "area_angstrom2": 31.7, "formula": "C100Al25Hf10O10", "electron_barrier_eV": 3.09, "hole_barrier_eV": 2.21, "interface_energy_J_per_m2": -3.55, "k_mesh": [6, 6, 1], "largest_force_eV_per_angstrom": 0.342, "relaxation_settled": true, "thickest_mixed_layer_angstrom": 0.0, "contact_atoms": 35, "contact_atoms_over_3.6_angstrom_from_the_semiconductors": 28, "structure_from_the_learned_potential": {"lattice_angstrom": [[2.518, 5.035, 0.0], [-5.035, 2.518, 0.0], [0.283, 1.879, 39.263]], "species": ["Al", "Al", "Al", "Al", "Al", "Hf", "Hf", "O", "O", "O", "O", "O", "C", "C", "C", "C", "C", "C", "C", "C", "C", "C", "C", "C", "C", "C", "C", "C", "C", "C", "C", "C", "C", "C", "C", "C", "C", "C", "C", "C", "C", "C", "C", "C", "C", "C", "C", "C", "C", "C", "C", "C", "C", "C", "C", "C", "C", "C", "C", "C", "C", "C", "C", "C", "C", "C", "C", "C", "C", "C", "C", "C", "C", "C", "C", "C", "C", "C", "C", "C", "C", "C", "C", "C", "C", "C", "C", "C", "C", "C", "C", "C", "C", "C", "C", "C", "C", "C", "C", "C", "C", "C", "C", "C", "C", "C", "C", "C", "C", "C", "C", "C", "O", "O", "O", "O", "O", "Hf", "Al", "Hf", "Al", "Al", "Al", "Al", "Al", "Al", "Al", "Hf", "Hf", "Al", "Al", "Al", "Al", "Hf", "Hf", "Al", "Al", "Al", "Al", "Al", "Al", "Al", "Al", "Hf", "Hf"], "cartesian_positions_angstrom": [[-1.51, 5.772, -12.79], [0.942, 4.451, -12.751], [-2.807, 3.24, -12.646], [-0.253, 1.814, -12.617], [-0.855, 3.719, -10.707], [-2.278, 1.294, -10.588], [-2.741, 6.308, -10.374], [-3.768, 2.38, -9.353], [-1.231, 5.057, -9.327], [1.224, 2.551, -9.259], [-1.254, 2.58, -9.223], [1.278, 5.125, -9.201], [-3.76, 2.053, -7.99], [1.236, 2.963, -7.957], [-1.245, 5.429, -7.946], [-1.252, 2.536, -7.938], [1.245, 4.648, -7.9], [-2.512, 2.45, -7.175], [-0.003, 2.58, -7.151], [-2.53, 5.118, -7.132], [-2.503, 7.472, -7.132], [-0.005, 5.03, -7.101], [-2.54, 3.788, -6.295], [0.024, 1.244, -6.287], [-2.475, 1.24, -6.2], [-0.05, 3.793, -6.19], [-2.51, 6.3, -6.154], [-3.775, 3.776, -5.373], [-1.284, 3.774, -5.343], [-1.236, 1.258, -5.353], [-1.245, 6.295, -5.309], [1.247, 3.775, -5.312], [-3.771, 2.522, -4.449], [-1.258, 2.513, -4.453], [1.253, 2.513, -4.451], [-1.263, 5.033, -4.444], [1.262, 5.04, -4.45], [0.0, 5.036, -3.561], [-2.518, 2.518, -3.561], [-2.518, 5.036, -3.561], [0.0, 0.0, -3.561], [0.0, 2.518, -3.561], [0.0, 6.294, -2.67], [-2.518, 3.777, -2.67], [-2.518, 6.294, -2.67], [0.0, 1.259, -2.67], [0.0, 3.777, -2.67], [1.259, 3.777, -1.78], [-1.259, 1.259, -1.78], [-1.259, 3.777, -1.78], [-1.259, 6.294, -1.78], [-3.777, 3.777, -1.78], [1.259, 5.036, -0.89], [-1.259, 2.518, -0.89], [-1.259, 5.036, -0.89], [-3.777, 2.518, -0.89], [1.259, 2.518, -0.89], [-2.518, 5.036, 0.0], [0.0, 0.0, 0.0], [0.0, 2.518, 0.0], [0.0, 5.036, 0.0], [-2.518, 2.518, 0.0], [-2.518, 6.294, 0.89], [0.0, 1.259, 0.89], [0.0, 3.777, 0.89], [-2.518, 1.259, 0.89], [-2.518, 3.777, 0.89], [-1.259, 3.777, 1.78], [-1.259, 6.294, 1.78], [-3.777, 3.777, 1.78], [1.259, 3.777, 1.78], [-1.259, 1.259, 1.78], [-1.259, 5.036, 2.67], [-3.777, 2.518, 2.67], [1.259, 2.518, 2.67], [1.259, 5.036, 2.67], [-1.259, 2.518, 2.67], [0.0, 2.518, 3.561], [0.0, 5.036, 3.561], [-2.518, 2.518, 3.561], [-2.518, 5.036, 3.561], [0.0, 0.0, 3.561], [0.0, 1.258, 4.44], [-2.511, 3.777, 4.449], [-0.006, 6.29, 4.447], [-0.001, 3.778, 4.453], [-2.519, 6.296, 4.447], [-3.774, 3.782, 5.326], [-1.262, 1.269, 5.326], [1.262, 3.782, 5.34], [-1.251, 3.791, 5.346], [-1.27, 6.29, 5.343], [-1.244, 2.523, 6.205], [-3.794, 2.523, 6.204], [-3.756, 5.037, 6.227], [1.236, 5.048, 6.226], [-1.252, 5.041, 6.27], [-2.524, 2.529, 7.048], [0.056, 2.502, 7.086], [2.462, 5.066, 7.092], [-0.01, 5.06, 7.176], [-2.499, 5.032, 7.175], [0.001, 1.267, 8.007], [-2.534, 1.353, 8.022], [0.006, 3.73, 8.031], [-2.512, 3.71, 8.022], [-2.53, 6.364, 8.059], [-1.245, 1.687, 8.809], [1.247, 3.757, 8.826], [-1.24, 3.351, 8.812], [-1.273, 6.75, 8.854], [-3.787, 3.358, 8.849], [1.213, 3.67, 10.126], [-1.278, 1.279, 10.116], [-1.239, 3.8, 10.127], [-1.278, 6.406, 10.232], [-3.783, 3.688, 10.226], [-2.262, 2.574, 11.499], [-0.849, 5.032, 11.446], [2.148, 4.95, 11.509], [0.833, 2.415, 11.593], [-2.493, 5.058, 13.686], [0.018, 3.812, 13.741], [-1.264, 1.299, 13.855], [-3.803, 2.559, 13.854], [-1.894, 3.157, 15.895], [1.891, 4.454, 15.9], [0.653, 1.95, 15.975], [-0.653, 5.66, 15.977], [-3.777, 2.545, 18.008], [-0.003, 3.804, 18.016], [-2.517, 5.065, 18.016], [-1.258, 1.286, 18.008], [0.636, 1.917, 20.026], [-0.627, 5.694, 20.03], [-1.884, 3.175, 20.152], [1.891, 4.436, 20.157], [-2.521, 5.067, 22.264], [-1.266, 1.284, 22.264], [-3.776, 2.532, 22.266], [-0.006, 3.813, 22.26], [0.623, 1.9, 24.346], [-0.64, 5.694, 24.445], [-1.875, 3.185, 24.454], [1.864, 4.41, 24.511]]}, "structure_relaxed_in_r2scan": {"lattice_angstrom": [[2.518, 5.035, 0.0], [-5.035, 2.518, 0.0], [0.302, 1.861, 39.144]], "species": ["Al", "Al", "Al", "Al", "Al", "Hf", "Hf", "O", "O", "O", "O", "O", "C", "C", "C", "C", "C", "C", "C", "C", "C", "C", "C", "C", "C", "C", "C", "C", "C", "C", "C", "C", "C", "C", "C", "C", "C", "C", "C", "C", "C", "C", "C", "C", "C", "C", "C", "C", "C", "C", "C", "C", "C", "C", "C", "C", "C", "C", "C", "C", "C", "C", "C", "C", "C", "C", "C", "C", "C", "C", "C", "C", "C", "C", "C", "C", "C", "C", "C", "C", "C", "C", "C", "C", "C", "C", "C", "C", "C", "C", "C", "C", "C", "C", "C", "C", "C", "C", "C", "C", "C", "C", "C", "C", "C", "C", "C", "C", "C", "C", "C", "C", "O", "O", "O", "O", "O", "Hf", "Al", "Hf", "Al", "Al", "Al", "Al", "Al", "Al", "Al", "Hf", "Hf", "Al", "Al", "Al", "Al", "Hf", "Hf", "Al", "Al", "Al", "Al", "Al", "Al", "Al", "Al", "Hf", "Hf"], "cartesian_positions_angstrom": [[-1.528, 5.763, -12.757], [0.951, 4.453, -12.709], [-2.822, 3.265, -12.622], [-0.244, 1.863, -12.602], [-0.898, 3.748, -10.708], [-2.239, 1.334, -10.64], [-2.72, 6.35, -10.344], [-3.774, 2.406, -9.329], [-1.228, 5.068, -9.345], [1.234, 2.569, -9.272], [-1.256, 2.604, -9.283], [1.254, 5.144, -9.196], [-3.766, 2.059, -7.984], [1.237, 2.962, -7.965], [-1.242, 5.416, -7.957], [-1.258, 2.549, -7.964], [1.25, 4.66, -7.905], [-2.511, 2.463, -7.175], [-0.013, 2.577, -7.161], [-2.526, 5.104, -7.147], [-2.506, 7.476, -7.121], [0.0, 5.034, -7.108], [-2.538, 3.789, -6.3], [0.024, 1.251, -6.289], [-2.475, 1.246, -6.209], [-0.05, 3.79, -6.2], [-2.511, 6.285, -6.163], [-3.772, 3.782, -5.382], [-1.285, 3.773, -5.351], [-1.236, 1.254, -5.353], [-1.243, 6.292, -5.316], [1.246, 3.782, -5.317], [-3.77, 2.526, -4.456], [-1.26, 2.515, -4.458], [1.253, 2.515, -4.455], [-1.263, 5.029, -4.446], [1.263, 5.039, -4.443], [0.0, 5.036, -3.561], [-2.518, 2.518, -3.561], [-2.518, 5.036, -3.561], [0.0, 0.0, -3.561], [0.0, 2.518, -3.561], [0.0, 6.294, -2.67], [-2.518, 3.777, -2.67], [-2.518, 6.294, -2.67], [0.0, 1.259, -2.67], [0.0, 3.777, -2.67], [1.259, 3.777, -1.78], [-1.259, 1.259, -1.78], [-1.259, 3.777, -1.78], [-1.259, 6.294, -1.78], [-3.777, 3.777, -1.78], [1.259, 5.036, -0.89], [-1.259, 2.518, -0.89], [-1.259, 5.036, -0.89], [-3.777, 2.518, -0.89], [1.259, 2.518, -0.89], [-2.518, 5.036, 0.0], [0.0, 0.0, 0.0], [0.0, 2.518, 0.0], [0.0, 5.036, 0.0], [-2.518, 2.518, 0.0], [-2.518, 6.294, 0.89], [0.0, 1.259, 0.89], [0.0, 3.777, 0.89], [-2.518, 1.259, 0.89], [-2.518, 3.777, 0.89], [-1.259, 3.777, 1.78], [-1.259, 6.294, 1.78], [-3.777, 3.777, 1.78], [1.259, 3.777, 1.78], [-1.259, 1.259, 1.78], [-1.259, 5.036, 2.67], [-3.777, 2.518, 2.67], [1.259, 2.518, 2.67], [1.259, 5.036, 2.67], [-1.259, 2.518, 2.67], [0.0, 2.518, 3.561], [0.0, 5.036, 3.561], [-2.518, 2.518, 3.561], [-2.518, 5.036, 3.561], [0.0, 0.0, 3.561], [0.005, 1.259, 4.445], [-2.517, 3.777, 4.451], [-0.004, 6.294, 4.451], [-0.002, 3.778, 4.453], [-2.526, 6.294, 4.453], [-3.772, 3.778, 5.338], [-1.26, 1.252, 5.328], [1.254, 3.779, 5.346], [-1.253, 3.778, 5.346], [-1.271, 6.282, 5.341], [-1.248, 2.506, 6.203], [-3.798, 2.515, 6.205], [-3.75, 5.037, 6.234], [1.232, 5.04, 6.24], [-1.265, 5.032, 6.27], [-2.526, 2.511, 7.046], [0.049, 2.5, 7.086], [2.466, 5.046, 7.104], [-0.022, 5.046, 7.176], [-2.501, 5.019, 7.186], [-0.002, 1.262, 8.013], [-2.529, 1.335, 8.021], [0.007, 3.722, 8.033], [-2.505, 3.693, 8.019], [-2.524, 6.337, 8.062], [-1.252, 1.666, 8.831], [1.247, 3.75, 8.833], [-1.24, 3.343, 8.828], [-1.266, 6.742, 8.861], [-3.782, 3.37, 8.851], [1.208, 3.725, 10.146], [-1.275, 1.254, 10.134], [-1.243, 3.782, 10.147], [-1.278, 6.396, 10.223], [-3.773, 3.702, 10.21], [-2.192, 2.553, 11.577], [-0.896, 5.064, 11.432], [2.097, 4.904, 11.582], [0.871, 2.35, 11.581], [-2.47, 5.034, 13.735], [0.034, 3.81, 13.762], [-1.241, 1.292, 13.912], [-3.786, 2.544, 13.899], [-1.876, 3.137, 15.912], [1.912, 4.441, 15.918], [0.674, 1.929, 15.966], [-0.638, 5.644, 15.975], [-3.76, 2.538, 18.002], [0.017, 3.792, 18.004], [-2.501, 5.054, 18.012], [-1.24, 1.276, 18.006], [0.652, 1.914, 20.06], [-0.619, 5.685, 20.06], [-1.873, 3.167, 20.12], [1.903, 4.429, 20.11], [-2.491, 5.063, 22.24], [-1.263, 1.277, 22.242], [-3.752, 2.53, 22.242], [0.002, 3.806, 22.243], [0.644, 1.913, 24.239], [-0.629, 5.68, 24.367], [-1.868, 3.176, 24.423], [1.883, 4.419, 24.439]]}}], "notes_on_the_results": {"notes": ["the search could add or remove atoms at the chemical potentials given, as if from a reservoir, and the interface energy includes what that gained; had the two crystals been their only source, with pure elements left over, the same cells would give −3.18 J/m², or less if those elements reacted in turn"]}, "run_times": ["structure search with the learned potential PET-MAD (145 atoms): 1,009 s on 16 vCPUs (AMD EPYC).", "r²SCAN relaxation in our DFT code (145 atoms): 579 s on 16 vCPUs (Intel Xeon).", "r²SCAN single point in our DFT code (145 atoms): 382 s on 16 vCPUs (AMD EPYC)."]}